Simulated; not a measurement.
{"formula": "Pt2AgB", "space_group": "Cmcm", "property": "relaxed structure and formation energy", "method": {"name": "r²SCAN", "program": "our DFT code", "known_error": "On alloys and other crystals with few anions or none in our tests, it missed measured formation enthalpies by 0.05 eV per atom and volumes by 1.5% on average. Its competing phases and elements may have used any of our builds. Put on one zero, their energies agreed within 0.13 meV per atom in nine of ten, but about one magnetic run in fifty ended in another state."}, "notes": ["A learned potential took the relaxation's first steps, and DFT finished it. No distortion of lower symmetry was looked for, except any that an order of spins or orbitals brings, so the crystal may be unstable against one.", "The values with spin–orbit coupling rest on a further run, with no atom moved. All the others leave it out. In our tests on six compounds, our DFT code and VASP differed by 0.01 eV per atom on average in the coupling's effect on the formation energy.", "The hull is built from a list of measured and predicted phases of these elements, in the same method. Most of those were relaxed by a learned potential and then loosely by DFT, which in a few left the potential's cell as it was.", "In our tests the cohesive energies of 22 transition metals missed by 0.4 eV per atom on average, and a compound carries its elements' errors in proportion.", "The states at the Fermi level are averaged over about 0.1 eV.", "The formation energy is relative to fcc Pt, fcc Ag and α-rhombohedral B.", "Our list of phases has no other structure of this formula, so none was compared."], "structure": {"cell": {"a": 2.881, "b": 13.761, "c": 5.592}, "sites": [["Pt", "8f", 0, 0.1574, 0.0015], ["Ag", "4c", 0, 0.5037, 0.25], ["B", "4c", 0, 0.2824, 0.25]], "relaxed_in": "r²SCAN", "before_relaxation": {"source": "a calculated one from the Alexandria database", "space_group": "Cmcm", "cell": {"a": 2.895, "b": 13.927, "c": 5.633}, "sites": [["Pt", "8f", 0, 0.1575, 0.0014], ["Ag", "4c", 0, 0.5033, 0.25], ["B", "4c", 0, 0.2814, 0.25]]}}, "values": {"formation_energy_eV_per_atom": -0.215, "energy_above_hull_meV_per_atom": 0, "cohesive_energy_eV_per_atom": 5.32, "band_gap_eV": 0.0, "states_at_fermi_level_per_eV_per_atom": 0.22, "unenhanced_sommerfeld_coefficient_mJ_per_K2_per_mol_of_atoms": 0.51, "density_g_per_cm3": 15.25, "volume_Å3_per_atom": 13.85, "magnetic_order": "none", "formation_energy_with_spin_orbit_eV_per_atom": -0.19, "band_gap_with_spin_orbit_eV": 0.0, "states_at_fermi_level_with_spin_orbit_per_eV_per_atom": 0.23, "dimensions_of_bonding": 3, "is_polar": false, "nearest_neighbours_Å": {"Pt–B": 2.18, "Ag–Ag": 2.8}, "neighbours": {"Pt": "3 B (2 at 2.18 and 1 at 2.21 Å), 6 Pt at 2.78 to 2.93 Å and 4 Ag (2 at 2.91 and 2 at 2.99 Å)", "Ag": "4 Ag (2 at 2.80 and 2 at 2.88 Å), 8 Pt (4 at 2.91 and 4 at 2.99 Å) and 1 B at 3.05 Å", "B": "6 Pt (4 at 2.18 and 2 at 2.21 Å) and 1 Ag at 3.05 Å"}, "lowest_mixture_of_other_formulas": [{"formula": "Pt3AgB", "space_group": "C2/m", "share_of_atoms": 0.833, "formation_energy_eV_per_atom": -0.258, "structure_is_from": "OQMD"}, {"formula": "Ag", "share_of_atoms": 0.083}, {"formula": "B", "share_of_atoms": 0.083}], "energy_above_that_mixture_meV_per_atom": 0}, "notes_on_the_results": {"notes": ["The relaxed crystal is itself among the listed phases, one from Alexandria.", "No lower state came from starting with parallel spins."]}, "run_times": {"relaxation_and_ground_state": ["The learned potential PET-MAD, first guess at the structure, which DFT may not use (8 atoms): 12 s on 4 vCPUs (AMD EPYC).", "Our DFT code, r²SCAN single point, 5 runs (8 atoms): from 10 s (320 k-points, light settings) to 19 s (320 k-points, spin-polarised, light settings) on 4 vCPUs (AMD EPYC), summing to 68 s.", "Our DFT code, r²SCAN relaxation, 2 runs (8 atoms): 8 s (360 k-points, 7 steps) and 12 s (864 k-points, 5 steps) on 16 vCPUs (AMD EPYC).", "Our DFT code, r²SCAN single point with band energies (8 atoms, 400 k-points, bands at 318 k-points): 14 s on 16 vCPUs (AMD EPYC).", "Our DFT code, r²SCAN single point with density of states (8 atoms, 300 k-points, 2,400-point k-mesh for the density of states): 8 s on 16 vCPUs (AMD EPYC).", "Our DFT code, r²SCAN+SOC single point with density of states (8 atoms, 300 k-points, 2,400-point k-mesh for the density of states): 31 s on 16 vCPUs (AMD EPYC).", "Together these used 25 vCPU-minutes."]}}